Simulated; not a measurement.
{"formula": "In2(CN2)3", "space_group": "R-3c", "property": "point defect", "of": {"defect": "O on N's site"}, "method": {"name": "HSE06 supercell at one k-point, with the atoms held where r²SCAN left them after a search in PBEsol, and corrected for its size", "program": "VASP 6.6.1, with our DFT code for the band gap and the permittivities, and pydefect 0.10.1 for the correction"}, "notes": ["Charges from +1 to −1 were calculated, in a supercell of 66 atoms whose images lie 10.3 Å apart. There, at one mean-value k-point, away from Γ, VASP relaxed ten defect structures with PBEsol, and then, with r²SCAN, the best at each charge that the defect held. A relaxation stops, often at its first step in the second functional, once it is predicted to gain under 4 meV more in the first or 8 meV in the second, and that gain is counted. One that runs out of steps may have up to 50 meV left. The size correction (after Kumagai and Oba) uses a static permittivity of 6.3 to 14.2 by axis.", "Only the nearest neighbours are listed, so longer bonds may be left out.", "The remaining notes are on the crystal's structure and ground state.", "The gap in r²SCAN is typically 20 to 30% too narrow, by our tests."], "caution": "Some of these results are doubtful; see the notes after them.", "values": {"host_band_gap_eV": 3.37, "stable_charges": [1, 0], "further_charges_may_be_stable": true, "transition_levels": [{"charges": "+1/0", "above_valence_band_eV": null, "below_conduction_band_eV": null}]}, "structure": {"cell": {"a": 6.094, "c": 28.914}, "sites": [["In", "12c", 0, 0, 0.1638], ["C", "18e", 0.303, 0, 0.25], ["N", "36f", 0.0047, 0.3987, 0.9574]], "relaxed_in": "r²SCAN", "starting_structure": "a calculated one from the Alexandria database"}, "ground_state": {"method": "r²SCAN", "program": "our DFT code", "energy_above_hull_meV_per_atom": 0, "magnetic_order": "none"}, "notes_on_the_results": {"notes": ["VASP then ran HSE06 on three of the defect's structures and on the perfect cell, with the atoms held. Those are the states that were stable in r²SCAN or might become so, and the hybrid hasn't tested any other charge. The valence-band top is the perfect cell's highest level, moved by r²SCAN's step from its k-point to the true top, and the gap of 3.4 eV is HSE06's by our DFT code.", "As the Fermi level rises through the gap, the defect's charge goes from +1 to 0. (+1/0) isn't settled: at a charge of 0, the study in r²SCAN, with self-interaction taken out, traps its electron, and the hybrid binds it less than that study does, and by under 0.6 eV if at all, on a structure from that study. Whatever that state's energy, the charges +1 and −1 cross 3.29 eV above the valence-band top and 0.07 eV below the conduction-band bottom, so the donor level is at least that deep. It isn't known whether the defect can turn negative.", "Counting from the valence-band top, the study from r²SCAN's energies, in the same gap, has (+1/0) at 2.47 eV. That study's energy at a charge of 0 isn't plain r²SCAN's, whose self-interaction tends to spread a carrier. The trapped electron's energy is taken from its orbital, as calculated in the same structure without that carrier. Not all of that study's levels are settled.", "At a charge of +1, it has 1 C at 1.21 Å, where N had 1 C at 1.22 Å.", "With self-interaction taken out, the study in r²SCAN traps an electron 0.89 eV from the conduction-band bottom, at a charge of 0. Methods can differ by half an eV or more on such a carrier, even on one structure.", "These further numbers aren't settled. A state at a charge of 0 isn't counted, since a carrier is bound less than in r²SCAN with its self-interaction taken out. If it is counted, then by HSE06's own states, at +1, 0 and −1, (+1/0) lies 0.17 eV below the conduction-band bottom.", "No starting structure put a second electron into the first one's distortion, so a state with two may lie lower than any here, which would deepen its level or add one.", "HSE06 often makes so wide a gap too narrow, by a few tenths of an eV or, in the widest, by over 2 eV, so levels may lie further from one edge or both than is given, and one just inside the true gap may be missed."], "on_the_method": {"known_error": "Twenty donors' levels were 0.13 eV from measured ones on average, but the eight deeper than 0.1 eV were 0.3 off and the worst 1.2."}}, "run_times": {"this_property": ["Our DFT code, r²SCAN single point (22 atoms, 32 k-points): 6 s on 4 vCPUs (Intel Xeon Platinum 8375C).", "Our DFT code, HSE06 single point with band energies (22 atoms, 32 k-points, bands at 1 k-point): 28 s on 16 vCPUs (AMD EPYC).", "Our DFT code, r²SCAN single point with band energies (22 atoms, 64 k-points, bands at 4 k-points): 2 s on one H100 GPU.", "Our DFT code, r²SCAN DFPT Γ-point phonons, permittivity and Born charges with their ground state (22 atoms, 49 k-points, further k-points of its own for the field's response): 2.1 min on 4 vCPUs (AMD EPYC).", "pydefect, finite-size charge corrections, 14 runs: 2 to 3 s each on 4 vCPUs, summing to 37 s.", "Its runs, timed or not, include those on the perfect crystal, and the semilocal search for the defect's structures."]}}